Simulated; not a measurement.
{"formula": "K2Li2PuS4", "space_group": "C2/m", "property": "effective masses", "method": {"name": "r²SCAN without spin–orbit coupling or phonons, as the bare bands' conductivity masses, averaged over each edge's carriers at 300 K", "program": "The DFT code and BoltzTraP2 26.3.1"}, "notes": ["A carrier's mass is the harmonic mean over directions.", "The distance to the next band is the least at one k-point, among the states within 0.1 eV of the edge.", "The masses are averaged over magnetic domains.", "The moments are held in their order, which a real crystal may have lost at 300 K. Another order, even of nearly the same energy, can halve or double a heavy mass.", "Values are capped at 50 mₑ. A heavier mass is only rough, and the interpolation's noise can make it far too light.", "In reality an actinide's 5f bands are much changed by spin–orbit coupling and by correlation, which are left out, so the figures for any edge that is made of them are only a rough guide.", "The remaining notes are on the crystal's structure and ground state.", "A partly filled 5f shell has several states in r²SCAN, and a calculation can end in one that is up to 0.1 eV per atom above the lowest, with another gap and another ranking of the magnetic orders.", "r²SCAN puts the filled 5f levels of plutonium too high and the empty ones too low, so the real gap may be much wider than r²SCAN's.", "With spin–orbit coupling a gap in r²SCAN is usually too narrow, so it needn't be nearer the real one than the gap without.", "r²SCAN can choose the wrong magnetic order, or give one to a crystal that really has none."], "caution": "Some of these results are doubtful; see the notes after them.", "values": {"electron_mass_mₑ": 22, "electron_masses_by_direction_mₑ": {"at 3° from a": 10, "along b": 33, "at 3° from the normal to the ab plane": "over 50"}, "electron_density_of_states_mass_mₑ": 14, "effective_density_of_conduction_states_at_300_K_per_cm3": 1.4e+21, "distance_to_the_next_conduction_band_of_its_spin_eV": 0.04, "hole_mass_mₑ": 3.7, "hole_masses_by_direction_mₑ": {"at 2° from a": 1.4, "along b": 15, "at 2° from the normal to the ab plane": 42}, "hole_density_of_states_mass_mₑ": 6.8, "effective_density_of_valence_states_at_300_K_per_cm3": 4.5e+20, "distance_to_the_next_valence_band_of_its_spin_eV": 0.09}, "structure": {"cell": {"a": 14.696, "b": 4.075, "c": 7.438, "beta": 110.31}, "sites": [["K", "4i", 0.1379, 0, 0.5618], ["Li", "4i", 0.3179, 0, 0.012], ["Pu", "2a", 0, 0, 0], ["S", "4i", 0.1949, 0, 0.1692], ["S", "4i", 0.4833, 0, 0.2305]], "relaxed_in": "r²SCAN", "starting_structure": "a calculated one from the Alexandria database"}, "ground_state": {"method": "r²SCAN", "program": "dft", "energy_above_hull_meV_per_atom": 3, "magnetic_order": "antiferromagnetic"}, "notes_on_the_results": {"notes": ["Electrons: 10.4 mₑ at 3° from a, 33.0 along b and 130 at 3° from the normal to the ab plane, with a harmonic mean of 22.4. Their density-of-states mass, with all bands and valleys, is 14.3 mₑ. At the edge's own wavevector, the next band of its spin lies 0.22 eV higher. Among the states within 0.1 eV of the edge, that vertical distance falls to about 0.04 eV.", "HSE06 puts a band edge in another valley, so the masses may differ from these.", "The gap of these bands, 0.98 eV, is well under HSE06's, 2.08, so their edges may be other states than the real ones, or have other shapes.", "The magnetic cell is twice as large as the crystal's primitive cell. That folds the bands, so the next band can be the same one, brought from another wavevector.", "The remaining notes are on the crystal's structure and ground state.", "The ground state's moments on plutonium are the spins alone, without the orbital moments that spin–orbit coupling brings. The real moments on plutonium, and their order, may be quite different, or they may vanish."], "on_the_method": {"known_error": "We have no test on magnets or on bands as narrow as its electrons' and holes', whose masses depend strongly on the functional, and whose real carriers often hop as small polarons."}}, "run_times": {"this_property": ["r²SCAN single point with band energies, 5 runs (18 atoms, 120 k-points, spin-polarised): from 53 s (bands at 76 k-points) to 3.1 min (bands at 320 k-points) on 16 vCPUs (Intel Xeon), summing to 9.0 min.", "BoltzTraP2, band interpolation and Boltzmann transport (18 atoms, 14 bands, 588 irreducible k-points): 11 s on 4 vCPUs (AMD EPYC).", "Together these used 2.4 vCPU-hours."]}}